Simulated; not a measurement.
{"title": "Co-reactant's ligand exchange, on α-cristobalite SiO₂(101) with 4.9 single silanols per nm²: first MnCp₂ binds at O–H and loses Cp as CpH; and in this step N₂H₄ replaces the grafted group's Cp with NHNH₂, releasing CpH", "sort": "co-reactant's ligand exchange", "process": "Steps of this sort occur in a co-reactant's half-cycle of atomic layer deposition. These molecules and this surface are one of many combinations that were calculated for comparison, and need not be a working process.", "equation": "O–Mn(C₅H₅)* + N₂H₄ → O–Mn(NHNH₂)* + CpH", "notation": "A star marks what is bound to the surface. The atoms before a grafted atom count the surface's hydrogens that its ligands have taken, and it may be bonded to more. Cp is cyclopentadienyl.", "surface": "α-cristobalite SiO₂(101) with 4.9 single silanols per nm², carrying the product of O–H* + MnCp₂ → O–Mn(C₅H₅)* + CpH. Its Mn atom is bonded to one O and one OH of the face's own", "molecules": ["MnCp₂, bis(cyclopentadienyl)manganese", "N₂H₄, hydrazine", "CpH, cyclopentadiene"], "series": [{"series": "on α-cristobalite SiO₂(101) with 4.9 single silanols per nm²: first M(C₅H₅)₂ binds at O–H and loses Cp as CpH; and in this step N₂H₄ replaces the grafted group's Cp with NHNH₂, releasing CpH", "what_changes": "the central atom M", "here": "Mn"}, {"series": "on α-cristobalite SiO₂(101) with 4.9 single silanols per nm²: first MnL₂ binds at O–H and loses L as HL; and in this step N₂H₄ replaces the grafted group's L with NHNH₂, releasing HL", "what_changes": "the ligand L", "here": "Cp"}, {"series": "on α-cristobalite SiO₂(101) with 4.9 single silanols per nm²: first MnCp₂ binds at O–H and loses Cp as CpH; and in this step HY replaces the grafted group's Cp with Y, releasing CpH", "what_changes": "the molecule HY", "here": "N₂H₄"}], "method": {"slab": "The slab was cut from the bulk crystal, with two sheets of tetrahedra. Its lowest layers are held at the bulk's places, and their cut bonds are capped with H. Its top was annealed with the learned potential PET-MAD-S 1.6, and r²SCAN+rVV10 then chose among several forms. The cell has r²SCAN+rVV10's own lattice constants. For this record DFT relaxed all but the 40 held atoms of the slab's 122 (MnSi₃₂C₅H₂₀O₆₄), in a periodic cell of 12.86 by 12.86 Å at 99° (1.63 nm²) that is 25 Å high.", "dft": "Plane-wave PAW DFT in our DFT code, with a cutoff of 540 eV (around which the plane waves fade out), the Γ point alone, Gaussian smearing of 0.01 eV and a dipole correction. Each gas is one molecule in a box, at the same cutoff. Structures were converged on r²SCAN+rVV10's own forces, to 0.03 eV/Å unless a doubt says otherwise, by our optimiser, in which a learned potential only chooses the next point. Each energy is then a single point with a search for lower electronic states, magnetic ones included. The values in HSE06-D3(BJ), rev-vdW-DF2, RPBE and ωB97M-V are such single points on r²SCAN+rVV10's structures, and not those methods' own minima or saddles. RPBE has no dispersion term, so can put a state that dispersion binds, as it does a large adsorbed molecule, far too high.", "search": "Paths were searched with the potential PET-MAD (PET-MAD-S 1.6, learned from r²SCAN without spin), with D3(BJ) added. From 4 choices of reacting atoms it relaxed 235 poses with the bonds half made, tried to climb from 33 of them to saddles, and drove the bonds from 20 other starts, and found 40 paths, repeats included. The choices were of these sorts: at the grafted Mn, with the molecule's hydrogen going straight to the C₅H₅; at the grafted Mn, with the molecule's proton passed on by an OH bonded to one Mn and one Si. A second learned potential made 148 further searches for saddles and relaxed 200 poses of the adsorbed gas. 6 of the lowest paths were then tried in DFT. The record gives one that runs downhill from the gas if there is one, and otherwise the lowest, preferring those without side reactions. Each saddle has a negative curvature in DFT, and was followed down on both sides. A lower path, or another reaction altogether, may exist. Any barrier between the gas and the path's start wasn't searched for in DFT.", "zero_point_terms": "They are harmonic, from the vibrations of 19 atoms at and around the reacting bonds, with all the others held. Each is for r²SCAN+rVV10's own states, and needn't suit a method whose value is between others.", "warnings": "The optimiser's points go through the program's interface for dynamics, which can warn of a trajectory's energy whenever the search jumps to an unrelated structure. A real change of electronic state at a given structure shows against its single point, and is then listed as a doubt."}, "known_errors": ["This sort of step missed our check against measurements. Against 4 measured apparent activation energies, of silanes with silica's OH and of water with Al–CH₃, with zero-point terms added, r²SCAN+rVV10 was off by 0.27 eV on average (31% of their mean size), and too low in 2. On the same structures the error was 0.26 eV (30%) in HSE06-D3(BJ), 0.28 eV (33%) in rev-vdW-DF2, 0.48 eV (56%) in RPBE. Of 5 differences over 0.3 eV between those cases, r²SCAN+rVV10 had the right sign in 3, and was off by 0.45 eV (55%) on average. One reference was measured in supercritical CO₂, and one is our slope through two measured rates. No barrier of a metal precursor, or on a nitride, was checked. As a rough test of energies, one molecule's ligand exchanges in r²SCAN+rVV10 released this share of a whole cycle's measured heat, which includes the film's condensation: 72% for Al₂O₃.", "In 97 random steps of this kind, searched with one potential, a second search with twice the tries found a path more than 0.1 eV lower, or one with no barrier, in 16, where barriers averaged 0.9 eV. Three slower ones hadn't ended, and neither search can find a mechanism that wasn't among its routes.", "On our structures, mostly of non-metals, VASP's single points repeated 133 of r²SCAN+rVV10's barriers to 0.008 eV on average (1% of their mean size), and 159 reaction energies to 0.012 eV (1%). A finer k-mesh moved such values by under 0.01 eV on average (under 1%), and by 0.17 eV at most.", "Energies are electronic ones, extrapolated to no smearing, with no zero-point, thermal or entropy terms and no spin–orbit coupling. They hold for this slab and coverage, and the slab's size wasn't varied for this case."], "reacting_bonds": {"site_and_mechanism": "at the grafted Mn, with the molecule's hydrogen going straight to the C₅H₅", "bonds_to_form": ["H125–C113", "Mn112–N123"], "bonds_to_break": ["N123–H125"], "bonds_free_to_break_or_stay": ["Mn112–C113", "Mn112–C114", "Mn112–C115", "Mn112–C116", "Mn112–C117"]}, "outcome": "One saddle was found on the path. The path's largest rise is from intermediate 1 to the products apart.", "values": [{"quantity": "barrier", "definition": "The energy of the saddle less that of intermediate 1.", "eV": {"r²SCAN+rVV10": 1.04, "HSE06-D3(BJ)": 1.1, "rev-vdW-DF2": 0.91, "RPBE": 0.83, "ωB97M-V": 1.36}, "agreement": "The slab's 4 methods with dispersion span 0.45 eV, or 43% of r²SCAN+rVV10's value.", "zero_point_term_to_add_eV": {"r²SCAN+rVV10": -0.2}}, {"quantity": "saddle's energy from the gas", "definition": "The energy of the saddle less that of the reactants apart. It's negative where the saddle lies below the gas's level.", "eV": {"r²SCAN+rVV10": -0.04, "HSE06-D3(BJ)": 0.06, "rev-vdW-DF2": -0.03, "RPBE": 0.55, "ωB97M-V": 0.29}, "agreement": "The slab's 4 methods with dispersion disagree on the sign, and span 0.33 eV. RPBE, without dispersion, has the opposite sign to r²SCAN+rVV10.", "zero_point_term_to_add_eV": {"r²SCAN+rVV10": -0.1}}, {"quantity": "reverse barrier, with further reactions", "definition": "The energy of the saddle less that of the path's end. It isn't that of the equation as written, since other bonds have changed too (in the path's end, H108–N124 formed).", "eV": {"r²SCAN+rVV10": 0.55, "HSE06-D3(BJ)": 0.5, "rev-vdW-DF2": 0.55, "RPBE": 0.46, "ωB97M-V": 0.75}, "agreement": "The slab's 4 methods with dispersion span 0.25 eV, or 45% of r²SCAN+rVV10's value.", "zero_point_term_to_add_eV": {"r²SCAN+rVV10": -0.19}}, {"quantity": "largest rise, with further reactions", "definition": "Each method's own largest rise from one state to a later one, between the reactants and the products, among the states that it calculated. In r²SCAN+rVV10 it's from intermediate 1 to the products apart. It isn't that of the equation as written, since other bonds have changed too (in the surface after the step, H108–N124 formed).", "eV": {"r²SCAN+rVV10": 1.46, "HSE06-D3(BJ)": 1.45, "rev-vdW-DF2": 1.23, "RPBE": 0.83, "ωB97M-V": 1.51}, "agreement": "The slab's 4 methods with dispersion span 0.28 eV, or 19% of r²SCAN+rVV10's value.", "zero_point_term_to_add_eV": {"r²SCAN+rVV10": -0.04}}, {"quantity": "adsorption energy", "definition": "The energy of intermediate 1 less that of the reactants apart. It's negative where the gas binds, before it reacts. Only places near the reacting sites were searched.", "eV": {"r²SCAN+rVV10": -1.08, "HSE06-D3(BJ)": -1.04, "rev-vdW-DF2": -0.94, "RPBE": -0.28, "ωB97M-V": -1.07}, "agreement": "The slab's 4 methods with dispersion agree on the sign, and span 0.14 eV, or 13% of r²SCAN+rVV10's value. RPBE, without dispersion, has the same sign as r²SCAN+rVV10.", "zero_point_term_to_add_eV": {"r²SCAN+rVV10": 0.09}}, {"quantity": "reaction energy, with further reactions", "definition": "The energy of the products apart less that of the reactants apart. It's negative where the step releases energy. The surface after was relaxed from this path's end, and may not be in its lowest form. It isn't that of the equation as written, since other bonds have changed too (in the surface after the step, H108–N124 formed).", "eV": {"r²SCAN+rVV10": 0.38, "HSE06-D3(BJ)": 0.42, "rev-vdW-DF2": 0.29, "RPBE": 0.29, "ωB97M-V": 0.44}, "agreement": "The slab's 4 methods with dispersion agree on the sign, and span 0.15 eV, or 39% of r²SCAN+rVV10's value. RPBE, without dispersion, has the same sign as r²SCAN+rVV10.", "zero_point_term_to_add_eV": {"r²SCAN+rVV10": 0.05}}, {"quantity": "reaction energy to the lowest product found", "definition": "The same equation's energy, to the lowest product of a separate search over sites and conformers, which a learned potential proposed and DFT relaxed. No path to that product was calculated. This case's series take this value. Its route or site, before it relaxed: at the grafted Mn, with the molecule's proton passed on by an OH bonded to one Mn and one Si. In it O104 is bonded to H125, Si81 and Mn112; Mn112 is bonded to N123, O98 and O104; N123 is bonded to H126, N124 and Mn112; H125 is bonded to O104.", "eV": {"r²SCAN+rVV10": 0.95, "HSE06-D3(BJ)": 1.0, "rev-vdW-DF2": 0.78, "RPBE": 0.61, "ωB97M-V": 1.07}, "agreement": "The slab's 4 methods with dispersion agree on the sign, and span 0.29 eV, or 31% of r²SCAN+rVV10's value. RPBE, without dispersion, has the same sign as r²SCAN+rVV10."}, {"quantity": "reaction energy before anything leaves, with further reactions", "definition": "The energy of the path's end less that of the reactants apart. It isn't that of the equation as written, since other bonds have changed too (in the path's end, H108–N124 formed).", "eV": {"r²SCAN+rVV10": -0.59, "HSE06-D3(BJ)": -0.44, "rev-vdW-DF2": -0.58, "RPBE": 0.09, "ωB97M-V": -0.47}, "agreement": "The slab's 4 methods with dispersion agree on the sign, and span 0.15 eV, or 25% of r²SCAN+rVV10's value. RPBE, without dispersion, has the opposite sign to r²SCAN+rVV10.", "zero_point_term_to_add_eV": {"r²SCAN+rVV10": 0.09}}, {"quantity": "desorption energy of what leaves, with further reactions", "definition": "The energy of the products apart less that of the path's end. It includes the surface's relaxation afterwards, and no barrier to it was searched for. It isn't that of the equation as written, since other bonds have changed too (in the surface after the step, H108–N124 formed; in the path's end, H108–N124 formed).", "eV": {"r²SCAN+rVV10": 0.97, "HSE06-D3(BJ)": 0.86, "rev-vdW-DF2": 0.87, "RPBE": 0.2, "ωB97M-V": 0.91}, "agreement": "The slab's 4 methods with dispersion agree on the sign, and span 0.11 eV, or 11% of r²SCAN+rVV10's value. RPBE, without dispersion, has the same sign as r²SCAN+rVV10.", "zero_point_term_to_add_eV": {"r²SCAN+rVV10": -0.04}}], "rate_constants": {"about": "log₁₀ of rates in s⁻¹ over one saddle at one site, by harmonic transition-state theory. Each takes its method's energies, and r²SCAN+rVV10's quantum vibrations of the atoms that the zero-point terms cover, with those under 50 cm⁻¹ raised to that. The spread is that of the methods with dispersion. It isn't the whole error, since tunnelling, other paths, anharmonic motion and the other atoms' entropy are left out. None is given where a barrier is too low for the theory, or from a molecule that the method binds by under 3kT. They haven't been checked against measurements, and aren't rates of growth or etching.", "tables": [{"of": "From the gas over the saddle. It's for a free site and an ideal gas at 1 Torr, and holds while adsorbed molecules mostly desorb again. None is given where they would mostly fill the site. The products lie above this saddle, so the whole step can be far slower.", "rates": [{"celsius": 100, "log10_per_second": {"r²SCAN+rVV10": null, "HSE06-D3(BJ)": null, "rev-vdW-DF2": 2.5, "RPBE": -5.3, "ωB97M-V": null}}, {"celsius": 200, "log10_per_second": {"r²SCAN+rVV10": 2.3, "HSE06-D3(BJ)": 1.2, "rev-vdW-DF2": 2.1, "RPBE": -4.0, "ωB97M-V": -1.2}, "spread_in_decades": 3.5}, {"celsius": 300, "log10_per_second": {"r²SCAN+rVV10": 2.0, "HSE06-D3(BJ)": 1.1, "rev-vdW-DF2": 1.9, "RPBE": -3.2, "ωB97M-V": -0.9}, "spread_in_decades": 2.9}, {"celsius": 400, "log10_per_second": {"r²SCAN+rVV10": 1.8, "HSE06-D3(BJ)": 1.1, "rev-vdW-DF2": 1.7, "RPBE": -2.6, "ωB97M-V": -0.6}, "spread_in_decades": 2.4}]}, {"of": "From intermediate 1 over the saddle. The molecule can desorb instead, so this doesn't rank gases by how readily they react. The products lie above this saddle, so the whole step can be far slower.", "rates": [{"celsius": 100, "log10_per_second": {"r²SCAN+rVV10": 1.0, "HSE06-D3(BJ)": 0.2, "rev-vdW-DF2": 2.7, "RPBE": 3.8, "ωB97M-V": -3.3}, "spread_in_decades": 6.0}, {"celsius": 200, "log10_per_second": {"r²SCAN+rVV10": 3.4, "HSE06-D3(BJ)": 2.7, "rev-vdW-DF2": 4.7, "RPBE": 5.6, "ωB97M-V": 0.0}, "spread_in_decades": 4.7}, {"celsius": 300, "log10_per_second": {"r²SCAN+rVV10": 4.9, "HSE06-D3(BJ)": 4.4, "rev-vdW-DF2": 6.0, "RPBE": 6.8, "ωB97M-V": 2.1}, "spread_in_decades": 3.9}, {"celsius": 400, "log10_per_second": {"r²SCAN+rVV10": 6.0, "HSE06-D3(BJ)": 5.6, "rev-vdW-DF2": 7.0, "RPBE": 7.6, "ωB97M-V": 3.6}, "spread_in_decades": 3.4}]}]}, "notes": ["The path was built on another form of the surface, to which the potential relaxed it. In DFT that lies 0.06 eV above the prepared one, whose place it takes as the reference.", "Where two minima follow each other on the path, the saddle between them wasn't located. They can differ in conformation or in bonding."], "states": {"about": "All of these are r²SCAN+rVV10's, unless a key names another method. An atom's number is its place in the cell, and a bonded neighbour is any atom within about 1.3 times the sum of the covalent radii, which at a saddle can be a mere contact. Energies count from the surface before the step, with any arriving gas far away. An imaginary wavenumber is from DFT's curvature along a direction that the optimiser's model gave, so its size is a lower limit. Stiff vibrations are the harmonic ones above 1300 cm⁻¹, of the atoms around the reacting bonds alone. Atoms' moments are Hirshfeld's. A slab's gap and edges are those of the whole thin slab at its k-points, surface states and underside included, so they aren't the material's own. Where a molecule has no bound empty level, its LUMO is a state of its box. The dipole is the whole cell's, and is positive where its positive end is on top.", "in_order": [{"state": "the surface before the step", "is": "a minimum", "lengths_Å": {"Mn112–C113": 2.32, "Mn112–C114": 2.38, "Mn112–C115": 2.42, "Mn112–C116": 2.35, "Mn112–C117": 2.29}, "bonded_neighbours_Å": {"Mn112": "O98 1.92, C117 2.29, C113 2.32, C116 2.35, C114 2.38, C115 2.42", "C113": "H118 1.08, C114 1.42, C117 1.42, Mn112 2.32", "C114": "H119 1.08, C115 1.42, C113 1.42, Mn112 2.38", "C115": "H120 1.08, C116 1.41, C114 1.42, Mn112 2.42", "C116": "H121 1.08, C115 1.41, C117 1.42, Mn112 2.35", "C117": "H122 1.08, C113 1.42, C116 1.42, Mn112 2.29"}, "bader_charges_e": {"Mn112": 1.37, "C113": -0.16, "C114": -0.15, "C115": -0.12, "C116": -0.16, "C117": -0.18}, "moments_muB": {"cell": 5.0, "Mn112": 4.52}, "gap_eV": {"r²SCAN+rVV10": 2.41, "HSE06-D3(BJ)": 3.77}, "band_edges_from_the_vacuum_eV": {"r²SCAN+rVV10": {"highest_filled": -4.79, "lowest_empty": -2.38}, "HSE06-D3(BJ)": {"highest_filled": -5.55, "lowest_empty": -1.77}}, "dipole_e_Å": -0.08}, {"state": "the arriving gas", "is": "a molecule of N₂H₄", "lengths_Å": {"N123–H125": 1.02}, "stiff_vibrations_per_cm": [1304, 1337, 1673, 1687, 3441, 3454, 3547, 3553], "bonded_neighbours_Å": {"N123": "H126 1.01, H125 1.02, N124 1.43", "H125": "N123 1.02"}, "bader_charges_e": {"N123": -0.69, "H125": 0.33}, "homo_lumo_gap_eV": {"r²SCAN+rVV10": 5.77, "HSE06-D3(BJ)": 6.32}}, {"state": "the path's start", "is": "a minimum", "energy_eV": -1.06, "lengths_Å": {"H125–C113": 3.49, "Mn112–N123": 2.26, "N123–H125": 1.02, "Mn112–C113": 2.38, "Mn112–C114": 2.4, "Mn112–C115": 2.44, "Mn112–C116": 2.42, "Mn112–C117": 2.38}}, {"state": "intermediate 1", "is": "a minimum", "energy_eV": -1.08, "lengths_Å": {"H125–C113": 2.64, "Mn112–N123": 2.3, "N123–H125": 1.01, "Mn112–C113": 2.53, "Mn112–C114": 2.55, "Mn112–C115": 2.42, "Mn112–C116": 2.3, "Mn112–C117": 2.36}, "bonded_neighbours_Å": {"Mn112": "O98 2.00, N123 2.30, C116 2.30, C117 2.36, C115 2.42", "C113": "H118 1.08, C117 1.41, C114 1.42", "C114": "H119 1.08, C115 1.41, C113 1.42", "C115": "H120 1.08, C114 1.41, C116 1.42, Mn112 2.42", "C116": "H121 1.08, C115 1.42, C117 1.42, Mn112 2.30", "C117": "H122 1.08, C113 1.41, C116 1.42, Mn112 2.36", "N123": "H125 1.01, H126 1.02, N124 1.45, Mn112 2.30", "H125": "N123 1.01"}, "bader_charges_e": {"Mn112": 1.41, "C113": -0.15, "C114": -0.14, "C115": -0.14, "C116": -0.17, "C117": -0.16, "N123": -0.77, "H125": 0.4}, "moments_muB": {"cell": 5.0, "Mn112": 4.49}, "gap_eV": {"r²SCAN+rVV10": 2.66, "HSE06-D3(BJ)": 3.63}, "dipole_e_Å": 0.28}, {"state": "the saddle", "is": "a saddle", "energy_eV": -0.04, "lengths_Å": {"H125–C113": 1.27, "Mn112–N123": 2.07, "N123–H125": 1.54, "Mn112–C113": 3.1, "Mn112–C114": 3.09, "Mn112–C115": 2.6, "Mn112–C116": 2.34, "Mn112–C117": 2.74}, "angles_deg": {"N123–H125–C113": 160, "Mn112–C113–H125": 51, "H125–N123–Mn112": 87, "C113–Mn112–N123": 61, "C114–Mn112–N123": 72, "C115–Mn112–N123": 98, "C116–Mn112–N123": 108, "C117–Mn112–N123": 82}, "imaginary_wavenumber_per_cm": 669, "bonded_neighbours_Å": {"Mn112": "O98 1.94, O104 2.20, N123 2.07, C116 2.34", "C113": "H118 1.09, H125 1.27, C117 1.46, C114 1.46", "C114": "H119 1.08, C115 1.37, C113 1.46", "C115": "H120 1.08, C114 1.37, C116 1.45", "C116": "H121 1.08, C117 1.38, C115 1.45, Mn112 2.34", "C117": "H122 1.08, C116 1.38, C113 1.46", "N123": "H126 1.02, N124 1.45, Mn112 2.07", "H125": "C113 1.27"}, "bader_charges_e": {"Mn112": 1.45, "C113": -0.16, "C114": -0.06, "C115": -0.12, "C116": -0.18, "C117": -0.07, "N123": -0.84, "H125": 0.3}, "moments_muB": {"cell": 5.0, "Mn112": 4.51}, "gap_eV": {"r²SCAN+rVV10": 3.09, "HSE06-D3(BJ)": 4.36}, "dipole_e_Å": 0.58}, {"state": "the path's end", "is": "a minimum", "energy_eV": -0.59, "lengths_Å": {"H125–C113": 1.1, "Mn112–N123": 2.07, "N123–H125": 2.61, "Mn112–C113": 3.09, "Mn112–C114": 3.33, "Mn112–C115": 2.97, "Mn112–C116": 2.38, "Mn112–C117": 2.41}, "bonded_neighbours_Å": {"Mn112": "O98 1.97, O104 2.02, N123 2.07, C116 2.38, C117 2.41", "C113": "H125 1.10, H118 1.10, C114 1.50, C117 1.50", "C114": "H119 1.08, C115 1.35, C113 1.50", "C115": "H120 1.08, C114 1.35, C116 1.46", "C116": "H121 1.08, C117 1.37, C115 1.46, Mn112 2.38", "C117": "H122 1.08, C116 1.37, C113 1.50, Mn112 2.41", "N123": "H126 1.02, N124 1.45, Mn112 2.07", "H125": "C113 1.10"}, "bader_charges_e": {"Mn112": 1.46, "C113": 0.0, "C114": -0.05, "C115": -0.04, "C116": -0.13, "C117": -0.13, "N123": -0.82, "H125": 0.07}, "moments_muB": {"cell": 5.0, "Mn112": 4.43}, "gap_eV": {"r²SCAN+rVV10": 2.06, "HSE06-D3(BJ)": 3.4}, "dipole_e_Å": 0.8, "other_bonds_since_the_reactants": "H108–N124 formed, and O104–H108 parted"}, {"state": "the surface after the step", "is": "a minimum", "lengths_Å": {"Mn112–N123": 2.04}, "stiff_vibrations_per_cm": [1456, 1505, 1638, 1676, 3134, 3257, 3408, 3497], "bonded_neighbours_Å": {"Mn112": "O98 1.91, O104 1.97, N123 2.04", "N123": "H126 1.01, N124 1.45, Mn112 2.04"}, "bader_charges_e": {"Mn112": 1.43, "N123": -0.83}, "moments_muB": {"cell": 5.0, "Mn112": 4.59}, "gap_eV": {"r²SCAN+rVV10": 3.15, "HSE06-D3(BJ)": 4.52}, "band_edges_from_the_vacuum_eV": {"r²SCAN+rVV10": {"highest_filled": -4.64, "lowest_empty": -1.49}, "HSE06-D3(BJ)": {"highest_filled": -5.69, "lowest_empty": -1.18}}, "dipole_e_Å": 0.6, "other_bonds_since_the_reactants": "H108–N124 formed, and O104–H108 parted"}, {"state": "the leaving gas", "is": "a molecule of C₅H₆", "lengths_Å": {"H125–C113": 1.1}, "bonded_neighbours_Å": {"C113": "H125 1.10, H118 1.10, C117 1.50, C114 1.50", "C114": "H119 1.08, C115 1.35, C113 1.50", "C115": "H120 1.08, C114 1.35, C116 1.46", "C116": "H121 1.08, C117 1.35, C115 1.46", "C117": "H122 1.08, C116 1.35, C113 1.50", "H125": "C113 1.10"}, "bader_charges_e": {"C113": 0.02, "C114": -0.05, "C115": -0.04, "C116": -0.04, "C117": -0.05, "H125": 0.03}, "homo_lumo_gap_eV": {"r²SCAN+rVV10": 4.15, "HSE06-D3(BJ)": 5.0}}]}, "structures": {"about": "Positions in Å of the reacting groups and the atoms that hold them, with the vacuum along +z. The slab is periodic in its plane, so two bonded atoms may be printed a cell apart. The minima and saddles are r²SCAN+rVV10's.", "the path's start": "O98 1.35 11.64 13.73; O104 4.72 11.46 14.12; H108 5.01 10.54 14.17; Mn112 2.59 11.36 15.28; C113 3.04 10.63 17.50; C114 1.64 10.52 17.31; C115 1.40 9.52 16.34; C116 2.65 9.03 15.90; C117 3.67 9.72 16.62; H118 3.54 11.30 18.18; H119 0.88 11.07 17.85; H120 0.43 9.21 15.97; H121 2.81 8.26 15.16; H122 4.73 9.54 16.54; N123 3.21 13.49 15.73; N124 4.51 13.60 16.35; H125 2.54 13.90 16.37; H126 3.14 14.04 14.87; H127 4.90 14.51 16.15; H128 5.10 12.91 15.90", "the saddle": "O98 1.39 11.48 13.76; O104 4.80 11.69 14.25; H108 5.00 12.35 15.06; Mn112 2.80 11.27 15.07; C113 3.37 10.23 17.94; C114 1.92 10.14 17.81; C115 1.62 9.54 16.61; C116 2.85 9.11 15.99; C117 3.90 9.47 16.81; H118 3.87 10.23 18.91; H119 1.22 10.59 18.49; H120 0.63 9.39 16.20; H121 2.94 8.54 15.08; H122 4.95 9.28 16.62; N123 3.39 12.62 16.53; N124 4.67 13.22 16.24; H125 3.51 11.40 17.48; H126 2.80 13.28 17.02; H127 5.25 13.26 17.07; H128 4.55 14.17 15.90", "the path's end": "O98 1.43 11.48 13.76; O104 4.70 11.77 14.31; H108 4.39 13.36 15.15; Mn112 2.90 11.22 15.05; C113 2.83 9.95 17.87; C114 1.38 9.69 17.58; C115 1.26 9.13 16.36; C116 2.58 8.98 15.76; C117 3.52 9.50 16.62; H118 3.18 9.36 18.72; H119 0.58 9.94 18.26; H120 0.34 8.84 15.87; H121 2.80 8.48 14.83; H122 4.59 9.46 16.48; N123 2.86 12.87 16.30; N124 3.66 13.90 15.66; H125 3.03 11.00 18.11; H126 1.98 13.32 16.52; H127 4.09 14.54 16.33; H128 3.11 14.44 14.97"}, "notes_on_the_results": {"doubts": ["By the path's end, H108–N124 formed, and O104–H108 parted too. The equation doesn't show that, and the energies include it."]}, "run_times": ["search for the lowest product with the learned potential PET-MAD and D3(BJ), 2 runs (128 to 133 atoms): 399 to 620 s each on 16 vCPUs (AMD EPYC, Intel Xeon).", "first guesses at the step's saddles with the learned potential PET-MAD and D3(BJ), 2 runs (128 to 133 atoms): 484 to 520 s each on 16 vCPUs (AMD EPYC).", "relaxations with a learned potential, and not DFT, 3 runs (117 to 128 atoms): 25 to 41 s each on one shared H100.", "checks of the proposed structures with the learned potential PET-MAD and D3(BJ), 3 runs (128 to 133 atoms): 96 to 695 s each on 8 vCPUs (AMD EPYC).", "r²SCAN+rVV10 relaxation in our DFT code, with the learned potential PET-MAD choosing the steps, 20 runs (112 to 128 atoms): 32 to 1,733 s each on 16 vCPUs (AMD EPYC, Intel Xeon).", "r²SCAN+rVV10 single point in our DFT code, with a search for lower electronic states, 24 runs (112 to 128 atoms): 43 to 531 s each on 16 vCPUs (AMD EPYC, AMD EPYC 9755, Intel Xeon, Intel Xeon 6975P-C, Intel Xeon Platinum 8375C).", "r²SCAN+rVV10 relaxation of a molecule in our DFT code, with the learned potential PET-MAD choosing the steps (21 atoms): 419 s on 16 vCPUs (AMD EPYC).", "r²SCAN+rVV10 single point of a molecule in our DFT code, with a search for lower electronic states (21 atoms): 56 s on 16 vCPUs (AMD EPYC).", "search for the step's paths with the learned potential PET-MAD and D3(BJ) (128 atoms): 8,295 s on 16 vCPUs (AMD EPYC).", "searches for saddles and their ends with a learned potential, and not DFT, 3 runs (128 atoms): 30 to 471 s each on one shared H100.", "turning groups about their bonds, with no energies: 3 s on 4 vCPUs (AMD EPYC).", "r²SCAN+rVV10 relaxation of a molecule in our DFT code, with the learned potential PET-MAD choosing the steps, 3 runs (6 to 11 atoms): 19 to 32 s each on 8 vCPUs (AMD EPYC).", "r²SCAN+rVV10 single point of a molecule in our DFT code, with a search for lower electronic states, 3 runs (6 to 11 atoms): 15 to 60 s each on 8 vCPUs (AMD EPYC, AMD EPYC 9755).", "r²SCAN+rVV10 search for saddles and their ends in our DFT code, with the learned potential PET-MAD choosing the steps (128 atoms): 11,165 s on 16 vCPUs (Intel Xeon).", "rev-vdW-DF2 single point in our DFT code, with a search for lower electronic states, 2 runs (117 to 122 atoms): 169 to 177 s each on 16 vCPUs (Intel Xeon).", "RPBE single point in our DFT code, with a search for lower electronic states, 2 runs (117 to 122 atoms): 57 s each on 16 vCPUs (AMD EPYC, AMD EPYC 9755).", "HSE06-D3(BJ) single point in our DFT code, with a search for lower electronic states, 2 runs (117 to 122 atoms): 18 to 19 s each on one H100.", "ωB97M-V single point in our DFT code, with a search for lower electronic states, 2 runs (117 to 122 atoms): 53 to 58 s each on one H100.", "rev-vdW-DF2 single point of a molecule in our DFT code, with a search for lower electronic states, 2 runs (6 to 11 atoms): 17 to 23 s each on 8 vCPUs (AMD EPYC, AMD EPYC 9755).", "RPBE single point of a molecule in our DFT code, with a search for lower electronic states, 2 runs (6 to 11 atoms): 12 s each on 8 vCPUs (AMD EPYC, AMD EPYC 9755).", "HSE06-D3(BJ) single point of a molecule in our DFT code, with a search for lower electronic states, 2 runs (6 to 11 atoms): 21 to 24 s each on 8 vCPUs (AMD EPYC, AMD EPYC 9755).", "ωB97M-V single point of a molecule in our DFT code, with a search for lower electronic states, 2 runs (6 to 11 atoms): 62 to 144 s each on 8 vCPUs (AMD EPYC, AMD EPYC 9755).", "rev-vdW-DF2 single points on 4 structures in our DFT code, with a search for lower electronic states (128 atoms): 478 s on 16 vCPUs (AMD EPYC 9755).", "RPBE single points on 4 structures in our DFT code, with a search for lower electronic states (128 atoms): 481 s on 16 vCPUs (Intel Xeon).", "HSE06-D3(BJ) single points on 4 structures in our DFT code, with a search for lower electronic states (128 atoms): 78 s on one H100.", "ωB97M-V single points on 4 structures in our DFT code, with a search for lower electronic states (128 atoms): 166 s on one H100.", "r²SCAN+rVV10 force constants by finite differences in our DFT code, 5 runs (117 to 128 atoms): 840 to 1,632 s each on 16 vCPUs (AMD EPYC).", "r²SCAN+rVV10 force constants by finite differences in our DFT code, 2 runs (6 to 11 atoms): 100 to 271 s each on 8 vCPUs (AMD EPYC, AMD EPYC 9755)."]}